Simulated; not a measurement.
{"formula": "BaCaHfSnO6", "space_group": "F-43m", "property": "relaxed structure and formation energy", "method": {"name": "r²SCAN", "program": "dft", "known_error": "On oxides and halides in our tests, it missed measured formation enthalpies by 0.07 eV per atom and volumes by 1% on average. Its competing phases and elements may have used any of our builds. Put on one zero, their energies agreed within 0.13 meV per atom in nine of ten, but about one magnetic run in fifty ended in another state."}, "notes": ["A learned potential took the relaxation's first steps, and DFT finished it. No distortion of lower symmetry was looked for, except any that an order of spins or orbitals brings, so the crystal may be unstable against one.", "The values with spin–orbit coupling rest on a further run, with no atom moved. All the others leave it out.", "The hull is built from a list of measured and predicted phases of these elements, in the same method. Most of those were relaxed by a learned potential and then loosely by DFT, which in a few left the potential's cell as it was.", "In our tests the cohesive energies of 22 transition metals missed by 0.4 eV per atom on average, and a compound carries its elements' errors in proportion.", "Our list of phases has no other structure of this formula, so none was compared.", "The relaxed crystal is itself among the listed phases, one from the Materials Project.", "The gap in r²SCAN is typically 20 to 30% too narrow, by our tests."], "structure": {"cell": {"a": 8.205}, "sites": [["Ba", "4a", 0, 0, 0], ["Ca", "4b", 0.5, 0.5, 0.5], ["Hf", "4c", 0.25, 0.25, 0.25], ["Sn", "4d", 0.75, 0.75, 0.75], ["O", "24g", -0.0009, 0.25, 0.25]], "relaxed_in": "r²SCAN", "before_relaxation": {"source": "a calculated one from the Alexandria database", "space_group": "F-43m", "cell": {"a": 8.279}, "sites": [["Ba", "4a", 0, 0, 0], ["Ca", "4b", 0.5, 0.5, 0.5], ["Hf", "4c", 0.25, 0.25, 0.25], ["Sn", "4d", 0.75, 0.75, 0.75], ["O", "24g", 0.0001, 0.25, 0.25]]}}, "values": {"formation_energy_eV_per_atom": -2.99, "energy_above_hull_meV_per_atom": 90, "cohesive_energy_eV_per_atom": 6.07, "band_gap_eV": 4.69, "gap_is_direct": true, "least_direct_gap_eV": 4.69, "density_g_per_cm3": 6.86, "volume_Å3_per_atom": 13.81, "magnetic_order": "none", "formation_energy_with_spin_orbit_eV_per_atom": -2.986, "band_gap_with_spin_orbit_eV": 4.69, "least_direct_gap_with_spin_orbit_eV": 4.69, "dimensions_of_bonding": 3, "is_polar": false, "nearest_neighbours_Å": {"Sn–O": 2.04, "Hf–O": 2.06, "Ba–O": 2.9, "Ca–O": 2.9}, "neighbours": {"Ba": "12 O at 2.90 Å [BaO₁₂ cuboctahedron]", "Ca": "12 O at 2.90 Å [CaO₁₂ cuboctahedron]", "Hf": "6 O at 2.06 Å [HfO₆ octahedron]", "Sn": "6 O at 2.04 Å [SnO₆ octahedron]", "O": "1 Sn at 2.04 Å, 1 Hf at 2.06 Å (Sn–O–Hf 180°), 2 Ba at 2.90 Å and 2 Ca at 2.90 Å"}, "shortest_distances_of_other_pairs_Å": {"Ba–Hf": 3.55, "Ba–Sn": 3.55, "Ca–Hf": 3.55, "Ca–Sn": 3.55}, "lowest_mixture_of_other_formulas": [{"formula": "Ba2HfSnO6", "space_group": "Fm-3m", "share_of_atoms": 0.5, "formation_energy_eV_per_atom": -3.077, "structure_is_from": "Alexandria"}, {"formula": "Ca2HfSnO6", "space_group": "P2_1/c", "share_of_atoms": 0.5, "formation_energy_eV_per_atom": -3.082, "structure_is_from": "our own calculations"}], "energy_above_that_mixture_meV_per_atom": 90}, "notes_on_the_results": {"notes": ["Through its 12 O, Ba shares faces with 6 Ca, 4 Hf and 4 Sn, and corners with 12 Ba. Through its 12 O, Ca shares faces with 6 Ba, 4 Hf and 4 Sn, and corners with 12 Ca. Through its 6 O, Hf shares faces with 4 Ba and 4 Ca, and corners with 6 Sn. Through its 6 O, Sn shares faces with 4 Ba and 4 Ca, and corners with 6 Hf.", "The formation energy is relative to bcc Ba, fcc Ca, hcp Hf, grey Sn and O₂ molecules.", "No moments survive from a start with parallel spins.", "The band gap is direct, at Γ."]}, "run_times": {"relaxation_and_ground_state": ["The learned potential PET-MAD, first guess at the structure, which DFT may not use (10 atoms): 12 s on 4 vCPUs (AMD EPYC).", "r²SCAN single point, 3 runs (10 atoms): from 4 s (4×4×4 k-mesh) to 10 s (4×4×4 k-mesh, spin-polarised) on 4 vCPUs (AMD EPYC), summing to 22 s.", "r²SCAN relaxation (10 atoms, 4×4×4 k-mesh, 5 steps): 9 s on 4 vCPUs (AMD EPYC).", "r²SCAN single point with band energies, 2 runs (10 atoms, 4×4×4 k-mesh): 6 s (bands at 2 k-points) and 11 s (bands at 32 k-points) on 4 vCPUs (AMD EPYC).", "r²SCAN+SOC single point with band energies (10 atoms, 4×4×4 k-mesh, bands at 7 k-points): 15 s on 4 vCPUs (AMD EPYC).", "Together these used 5.0 vCPU-minutes."]}}